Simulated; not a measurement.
{"formula": "CaNiRh2B", "space_group": "P4/mmm", "property": "optical response and colour of a metal", "method": {"name": "r²SCAN", "program": "dft", "known_error": "In our tests on 21 metals, its reflectance near 633 nm missed the measured one by 4 percentage points in the median, but by 19 to 28 in copper, TiN and AuAl₂, and in an earlier test by 38 in VN."}, "notes": ["The spectrum is that of independent particles, without local fields or spin–orbit coupling. The free electrons' damping isn't calculated, but taken as 0.1 eV. The transitions between bands are smeared by 0.1 eV, and their lifetimes, which would smooth peaks and dips, are left out.", "A reflectance is a flat surface's at normal incidence, and the colour is that of its mirror reflection in daylight. They and ε are means over polarisations. The film is free-standing and has that mean ε, and the sunlight is AM1.5G. The sphere is far smaller than the wavelength, and a value for a range is a mean over photon energy.", "These are the figures of the magnetic order that is given, and can change much with that order. The plasma energy and colour can be far off if the moments are false.", "The lowest plasmon is taken as the first energy at which ε₁ rises through zero with an ε₂ under 2, or under 5 if that zero is sharp. The strongest peak of energy loss can lie far higher. Over 8 eV ε₁ often grazes zero, so the plasmon can be many eV wide, and another zero could have counted. Its energy hasn't been tested against measurement.", "The remaining notes are on the crystal's structure and ground state.", "r²SCAN can give a metal moments that are too large, or that the real one lacks, and can choose the wrong order."], "values": {"unscreened_plasma_energy_of_free_electrons_eV": 3.75, "least_unscreened_plasma_energy_over_polarisations_eV": 3.35, "polarisation_of_plasmon_and_onset": "across c", "lowest_plasmon_eV": 14.07, "interband_onset_eV": null, "reflectance_percent": {"450 nm": 60, "550 nm": 59, "633 nm": 59, "650 nm": 59}, "permittivity_at_633_nm": {"ε1": 0.14, "ε2": 28}, "interband_ε2": {"0.5 eV": 19, "0.75 eV": 16, "1 eV": 21, "1.25 eV": 26, "1.5 eV": 31, "2 eV": 27, "3 eV": 9.7, "5 eV": 4.4}, "colour_CIELAB": {"L*": 82, "a*": -1, "b*": 0, "C*": 1}, "sunlight_absorbed_by_an_opaque_piece_percent": 43, "daylight_through_a_10_nm_film_percent": 18, "width_of_hyperbolic_range_eV": 0.0, "absorption_of_a_small_sphere_in_water_um2_per_um3": {"400 to 700 nm": 16, "700 to 1350 nm": 3.8}, "mean_interband_ε2_from_800_to_2500_nm": 23}, "structure": {"cell": {"a": 4.17, "c": 3.977}, "sites": [["Ca", "1a", 0, 0, 0], ["Ni", "1c", 0.5, 0.5, 0], ["Rh", "2e", 0, 0.5, 0.5], ["B", "1d", 0.5, 0.5, 0.5]], "relaxed_in": "r²SCAN", "starting_structure": "a calculated one from the Alexandria database"}, "ground_state": {"method": "r²SCAN", "program": "dft", "energy_above_hull_meV_per_atom": 89, "magnetic_order": "ferromagnetic"}, "notes_on_the_results": {"notes": ["The free electrons' plasma energy is 3.75 eV (3.9 across c and 3.3 along c). The plasmon is given for light polarised across c, where the crystal conducts best. That polarisation's ε₁ first rises through zero at 0.73 eV, but with an ε₂ of 20 that is too damped to count as a plasmon. The lowest zero that is sharp, or has little loss, is the plasmon at 14.07 eV.", "Up to 8 eV, the mean ε₂ of the transitions between bands has local peaks of 31 at 1.5 eV and 5.4 at 6.6 eV. For light polarised across c, the ε₂ of the transitions between bands is already over 1 at 0.3 eV, the lowest energy that is looked at, so no onset is given. A clear window, in which it stays under 1 just above the plasmon, is looked for only where the plasmon lies under 5 eV.", "At 633 nm, by axis, ε is 3.4 + 28i across c and −6.3 + 28i along c. Depending on the polarisation, it reflects 57% across c and 63% along c, a contrast of 6 points.", "Between 0.5 and 5 eV, a small sphere of it in water absorbs with its most prominent peak at 4.84 eV, where its cross-section for each volume is 79 μm² per μm³ and ε is −0.93 + 5.2i for the polarisation that absorbs most. The sphere's plasmon needs ε₁ near −3.5 and a small ε₂.", "From 7.10 eV to 7.60 eV, ε₁ is negative for one polarisation and positive for another, and that is the widest of several such stretches. But to count as hyperbolic it has to be larger in size than ε₂ in both, and no such range is 0.05 eV wide. Within that stretch it comes nearest at 7.17 eV, where ε is −0.35 + 4.8i across c and 0.44 + 6.1i along c."]}, "run_times": {"this_property": ["r²SCAN single point with independent-particle optics (5 atoms, 1,458 k-points, 77 bands, k·p interpolation between the k-points, spin-polarised): 2.0 min on 4 vCPUs (AMD EPYC)."]}}